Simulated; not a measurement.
{"formula": "Ba2Ca2BiPO", "space_group": "I4mm", "property": "Seebeck coefficient against doping and temperature", "of": {"carriers": "holes"}, "method": {"name": "Boltzmann equation at a constant relaxation time, on HSE06's bands with spin–orbit coupling, as our own script fitted them to its levels and r²SCAN's", "program": "The DFT code and BoltzTraP2 26.3.1", "known_error": "In our tests on 16 doped crystals with gaps under 1 eV in r²SCAN, it missed 66 measured coefficients by 20 μV/K in the median, and nine in ten by under 70. Our checks add no k-points between the lines that a note describes, so a value can occasionally be off by several times what they show, above all where many bands cross near an edge, as in a supercell."}, "notes": ["The undoped values hang on the gap, and the coefficient above all on the assumption that electrons and holes have the same relaxation time. At 300 K they hold only for a perfect crystal, since a real one's defects can outnumber so few carriers.", "Each mass is that of one parabolic band with as many holes and the same conductivity or Seebeck coefficient. Those are of the holes alone, and count the undoped crystal's own among them.", "While one sign of carrier conducts, the coefficient depends on how the relaxation time changes with energy, and not on its length. The second set of values has scattering in proportion to the density of states, which in doped crystals missed measurements by more, nearly always falling short, and sometimes had the wrong sign.", "The highest power factor is sought among the dopings of 10¹⁷ to 10²¹ per cm³ that give the coefficient the carriers' own sign, and leave the Fermi level within 0.5 eV of the gap.", "Doping only moves the Fermi level in the static crystal's bands, which is crude at 10²¹ per cm³. Phonon drag and polarons are left out, and whether the crystal can be so doped or so heated isn't calculated.", "The remaining notes are on the crystal's structure and ground state.", "The ground state's two gaps alone don't show whether spin–orbit coupling has inverted the bands.", "Without spin–orbit coupling, the gap in r²SCAN+rVV10 of a compound of Pb, Bi or Po can be far wider than the real one, as it is in PbTe and Bi₂Te₃.", "With spin–orbit coupling a gap in r²SCAN+rVV10 is usually too narrow, unless the bands are inverted, so it needn't be nearer the real one than the gap without."], "caution": "Some of these results are doubtful; see the notes after them.", "values": {"net_doping_per_cm3": [1e+18, 1e+19, 1e+20, 1e+21], "seebeck_coefficient_microvolt_per_K": {"300 K": [384, 199, 57, null], "600 K": [308, 278, 105, null], "900 K": [46, 252, 141, null]}, "seebeck_coefficient_with_scattering_by_density_of_states_microvolt_per_K": {"300 K": [316, 138, 37, null], "600 K": [173, 223, 71, null], "900 K": [-45, 172, 100, null]}, "seebeck_coefficient_by_axis_microvolt_per_K": {"a": {"300 K": [384, 200, 57, null], "600 K": [315, 278, 105, null], "900 K": [54, 255, 141, null]}, "c": {"300 K": [328, 134, null, null], "600 K": [-142, null, null, null], "900 K": [-287, null, null, null]}}, "conductivity_over_relaxation_time_1e18_per_ohm_m_s": {"300 K": [0.12, 1.1, 8.4, null], "600 K": [0.13, 0.93, 7.6, null], "900 K": [0.53, 0.94, 6.9, null]}, "conductivity_over_relaxation_time_by_axis_1e18_per_ohm_m_s": {"a": {"300 K": [0.18, 1.7, 12, null], "600 K": [0.2, 1.4, 11, null], "900 K": [0.78, 1.4, 10, null]}, "c": {"300 K": [0.0047, 0.038, null, null], "600 K": [0.0056, null, null, null], "900 K": [0.038, null, null, null]}}, "undoped_seebeck_coefficient_microvolt_per_K": {"300 K": -25, "600 K": -11, "900 K": -6}, "undoped_seebeck_coefficient_with_scattering_by_density_of_states_microvolt_per_K": {"300 K": -270, "600 K": -143, "900 K": -82}, "undoped_seebeck_coefficient_by_axis_microvolt_per_K": {"a": {"300 K": -7, "600 K": 1, "900 K": 2}, "c": {"300 K": -517, "600 K": -376, "900 K": -293}}, "undoped_conductivity_over_relaxation_time_1e18_per_ohm_m_s": {"300 K": 0.00096, "600 K": 0.094, "900 K": 0.53}, "undoped_conductivity_over_relaxation_time_by_axis_1e18_per_ohm_m_s": {"a": {"300 K": 0.0014, "600 K": 0.14, "900 K": 0.77}, "c": {"300 K": 0.0001, "600 K": 0.009, "900 K": 0.043}}, "undoped_carriers_of_each_sign_per_cm3": {"300 K": 3800000000000000.0, "600 K": 4.6e+17, "900 K": 3.1e+18}, "fermi_level_below_the_valence_band_top_eV": {"300 K": [-0.05, 0.02, 0.15, null], "600 K": [-0.15, -0.04, 0.13, null], "900 K": [-0.2, -0.11, 0.11, null]}, "conductivity_mass_in_electron_masses": {"300 K": [0.24, 0.25, 0.34, null], "600 K": [0.3, 0.3, 0.37, null], "900 K": [0.35, 0.35, 0.41, null]}, "seebeck_mass_in_electron_masses": {"300 K": [0.43, 0.44, 0.42, null], "600 K": [0.43, 0.43, 0.41, null], "900 K": [0.42, 0.42, 0.41, null]}, "highest_power_factor_over_relaxation_time_1e10_W_per_m_K2_s": {"300 K": 4.8, "600 K": 10, "900 K": 14}, "doping_at_that_power_factor_per_cm3": {"300 K": 2e+19, "600 K": 4e+19, "900 K": 7e+19}, "seebeck_coefficient_at_that_power_factor_microvolt_per_K": {"300 K": 143, "600 K": 164, "900 K": 166}, "gap_of_these_bands_eV": 0.37}, "structure": {"cell": {"a": 4.769, "c": 17.398}, "sites": [["Ba", "2a", 0, 0, 0], ["Ba", "2a", 0, 0, 0.3401], ["Ca", "4b", 0, 0.5, 0.1563], ["Bi", "2a", 0, 0, 0.7905], ["P", "2a", 0, 0, 0.5407], ["O", "2a", 0, 0, 0.1526]], "relaxed_in": "r²SCAN+rVV10", "starting_structure": "a calculated one from the Open Quantum Materials Database"}, "ground_state": {"method": "r²SCAN+rVV10", "program": "dft", "energy_above_hull_meV_per_atom": 21, "magnetic_order": "none"}, "notes_on_the_results": {"notes": ["The bands are r²SCAN's, corrected by a fit to HSE06's own levels at 51 k-points. Near the edges the fit misses a point that is left out of it by about 1 meV, on average.", "The bands have a gap of 0.37 eV, against a gap of 0.19 eV in r²SCAN with spin–orbit coupling.", "Within 0.3 eV of their top, the valence bands have maxima at the zone-boundary point k = (0, 0, 1) (one valley). Here k is in the reciprocal axes of the conventional cell. Valleys with a barrier of under 15 meV between them count as one. Where two bands cross, the interpolation can make the crossing look like a valley.", "The sums count the calculated bands' states within 1.2 eV of the band edges, with BoltzTraP2's limit on the Fermi function's argument (fd._FD_XMAX) set to 60. For the second set, our script finds the mean squared velocity at each energy in bins of 0.005 meV, on up to eight randomly shifted k-meshes.", "BoltzTraP2 interpolated the bands from 142 k-points that symmetry leaves distinct, and misses further points near the edges by about 1 meV. The crystal's lattice planes lie up to 8.7 Å apart, so each k-point near a band edge was put on a line of 12 across the zone, at right angles to those planes. As a check, the sums were repeated with lines of half as many, and with a Fourier series that is smoother from one line to the next, each time with other random shifts. That changes the given tables of Seebeck coefficients and conductivities by 5% or less, with a coefficient's size taken as at least 86 μV/K and at most 500. The values along an axis are null wherever it conducts under 2% as well as the best, since the fit's errors of a few meV can exceed the bands' own dispersion along it.", "The undoped crystal's own electrons and holes change the coefficient by 10 μV/K or more up to 10¹⁸ per cm³ at 600 K and up to 10¹⁹ at 900 K, and the second set's often at heavier doping and lower temperature too. Those values hang on the gap, and on giving electrons and holes the same relaxation time.", "A Seebeck coefficient is also null where the Fermi level would lie over 0.5 eV beyond the gap, which wasn't calculated.", "The values without an axis are for grains of all orientations side by side. It can conduct under 5% as well along c as it does at best, so the coefficient there is of little use, and a few carriers of the other sign can set it."]}, "run_times": {"this_property": ["r²SCAN single point, 2 runs (7 atoms): 8 s (75 k-points) and 14 s (243 k-points) on 4 vCPUs (AMD EPYC).", "r²SCAN single point with band energies, 6 runs (7 atoms, 147 k-points): from 11 s (bands at 6 k-points) to 19 s (bands at 66 k-points) on 4 vCPUs (AMD EPYC), summing to 79 s.", "r²SCAN+SOC single point with band energies, 4 runs (7 atoms, 100 k-points): from 10 s (bands at 15 k-points) to 31 s (bands at 43 k-points) on 16 vCPUs (Intel Xeon), summing to 81 s.", "r²SCAN+SOC single point with band energies (7 atoms, 100 k-points, bands at 8 k-points): 48 s on 4 vCPUs (Intel Xeon).", "Gaussian-process model of a hybrid's correction to the bands, 3 runs: 1 s each on 4 vCPUs (Intel Xeon), summing to 3 s.", "HSE06+SOC single point with band energies, 2 runs (7 atoms, 32 k-points, light settings): 2.2 min (bands at 19 k-points) and 3.7 min (bands at 24 k-points) on 16 vCPUs (Intel Xeon).", "r²SCAN+SOC single point with band energies (7 atoms, 100 k-points, bands at 49 k-points): 36 s on 16 vCPUs (Intel Xeon).", "BoltzTraP2, band interpolation and Boltzmann transport, 3 runs (7 atoms, 8 bands): from 14 s (142 irreducible k-points) to 24 s (115 irreducible k-points) on 4 vCPUs (AMD EPYC), summing to 57 s.", "BoltzTraP2, band interpolation and search for valleys (7 atoms, 8 bands, 99 irreducible k-points): 8 s on 4 vCPUs (AMD EPYC).", "Together these used 2.3 vCPU-hours."]}}